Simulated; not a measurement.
{"formula": "Ag3AsO4", "space_group": "P-43n", "property": "refractive index and optical absorption", "method": {"name": "r²SCAN by independent particles, moved to HSE06's gap, without excitons, local fields, phonons or spin–orbit coupling", "program": "dft", "known_error": "In our tests on 54 crystals with direct gaps over 1.2 eV, it missed the refractive index measured below the gap by 3% on average, while Abbe numbers were about a quarter too high, and absorption near the edge was often only half the measured."}, "notes": ["The onsets share the error of HSE06's gap. In our tests on 80 compounds of Cu or Ag, HSE06 missed the measured gap by 0.35 eV on average, and was usually too narrow.", "The remaining notes are on the crystal's structure and ground state.", "A real form can lie above another if it is made at high pressure or temperature. DFT can also misrank two forms, as r²SCAN puts rutile above anatase, and hcp Co above bcc.", "r²SCAN puts Cu's and Ag's filled d levels too high, so such a compound's gap is typically 0.8 to 1.5 eV too narrow, and can close."], "caution": "Some of these results are doubtful; see the notes after them.", "values": {"refractive_index_at_long_wavelengths": 2.1, "electronic_permittivity": 4.4, "refractive_index_at_589_nm": 2.15, "abbe_number": null, "onset_of_direct_absorption_at_1_per_μm_eV": 1.39, "onset_above_band_gap_eV": 0.14, "onset_of_direct_absorption_at_10_per_μm_eV": 3.69, "direct_absorption_at_589_nm_per_μm": 2.1, "efficiency_of_an_ideal_solar_cell_0.5_μm_thick_by_direct_absorption_percent": 26.1}, "structure": {"cell": {"a": 6.139}, "sites": [["Ag", "6c", 0.25, 0.5, 0], ["As", "2a", 0, 0, 0], ["O", "8e", 0.1601, 0.1601, 0.1601]], "relaxed_in": "r²SCAN", "starting_structure": "a calculated one from the Materials Project"}, "measured": ["The measured optical gap is 1.55 eV, from a Tauc plot for direct transitions, at an unstated temperature, by diffuse reflectance, on a powder, taken here to be of the form with space group P-43n (Santos et al., International Journal of Environmental Research and Public Health, 2025).", "A measured optical gap includes the effect of vibrations, which usually narrow it, by as much as 1 eV in the widest gaps. The exciton's binding lowers it too, and only some calculations include that. It can lie above a calculated one where the gap is indirect or forbidden, or where it is read from a Tauc plot, which depends on the kind of transition that is assumed."], "ground_state": {"method": "r²SCAN", "program": "dft", "energy_above_hull_meV_per_atom": 9, "magnetic_order": "none"}, "notes_on_the_results": {"notes": ["Every transition is moved up by 1.17 eV, which makes the least direct gap 1.38 eV, as in HSE06. The band gap in HSE06 is 1.25 eV, and without phonons nothing is absorbed between the two.", "The transition across r²SCAN's least direct gap, at Γ, is weak: its Kane energy 2|p|²/m is 0.16 eV, as a mean over polarisations. That is summed over the 3 transitions within about 0.03 eV of the lowest. The first transition at that point whose mean Kane energy is 1 eV or more lies 1.45 eV higher.", "Up to 8 eV, the mean ε₂, smoothed, has peaks of 0.56 at 1.6 eV and 4.3 at 7.2 eV.", "Light of 589 nm lies above the direct gap, so the index there is the real part of a complex one, which we haven't tested and which can change fast with the wavelength. The index rises by 0.0459 from 656 to 486 nm, for an Abbe number of 25.0, which doesn't count, since the crystal absorbs at or near those wavelengths.", "Sunlight (AM1.5G) offers 37.8 mA/cm² above the band gap of 1.25 eV, of which a film 500 nm thick on a mirror, with no reflection at its front, absorbs 30.0. With only the radiative loss of a perfect absorber with that gap, a film's efficiency would be 26.1%. That is as uncertain as the absorption near the edge.", "The shift exceeds the gap that it corrects, so the strength of the absorption near the edge is uncertain.", "The remaining notes are on the crystal's structure and ground state.", "The crystal lies 9 meV per atom above another structure of this formula, one built by analogy with a form of Ag₃VO₄, in space group C2/c."]}, "run_times": {"this_property": ["HSE06 single point with band energies (16 atoms, 54 k-points, bands at 1 k-point): 45 s on 16 vCPUs (AMD EPYC).", "r²SCAN single point with independent-particle optics, 2 runs (16 atoms, 256 k-points): 13 s (1 k-point for the optics, 19 empty bands) and 3.2 min (50 empty bands) on 4 vCPUs (AMD EPYC).", "Together these used 26 vCPU-minutes."]}}